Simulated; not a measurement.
{"subject": "Diffusion of Si along the coincidence interface of Rh(111) with Ta-terminated WC-type TaN(0001)", "series": ["Solutes and the host's own atoms diffusing along the coincidence interface of Rh(111) with Ta-terminated WC-type TaN(0001), in which the moving element changes", "Diffusion of Si along interfaces of Rh (fcc), in which the liner or cap changes"], "method": "Plane-wave PAW r²SCAN, at a cutoff of 510 eV, with no spin–orbit coupling, zero-point energy, tunnelling or entropy. The periodic cell has 187 sites and one defect, 10.7 Å from its images. Its size is fixed, as are the atoms at its second interface, 13.3 Å away through the Rh and 10.9 Å on the other side. The perfect crystal's cell has 108 sites, and meshes that are about as dense. A learned potential proposed the defect's forms and the hops between them, some of several atoms at once, from 4.5 Å into the Rh, where heights are negative, to 1.0 Å beyond the interface. The guest wasn't tried on the sites of the TaN or inside that, where it may lie lower. An optimiser of ours then relaxed on r²SCAN's forces the forms that might be lowest, and the forms and saddles of the lowest routes, aiming at 0.03 eV/Å, on 4 k-points and with a Gaussian smearing of 0.25 eV. Those runs had no spin. It passed by those of the host's hops that the potential, corrected by the case's DFT results, put about 0.3 eV or more under their route's top. For some lesser hop it found only a path that stays under the route's top, and no saddle. Hops in which atoms pass from site to site in a ring round the cell were left out. Each relaxed hop was traced from end to end, in steps that move no atom by more than about 1 Å, so a short one may have no points but its ends and its top. No frequencies were calculated. Each energy is a single point on 25 k-points, with a search for lower electronic states, extrapolated from a smearing of 0.15 eV. There the program solves a few k-points and interpolates to the rest, and the search's trials take a coarser mesh. The other methods are such single points on r²SCAN's deciding structures, on 25 k-points, scaled to their own volume of Rh: PBEsol (480 eV, lengths × 0.9943) and RPBE (480 eV, lengths × 1.0142). Lengths, charges and moments are r²SCAN's. A route is a chain of hops that carries Si on without end, at least partly along the named direction, and its migration barrier is its highest point over that defect's lowest form. A guest and its vacancy or extra atom travel together, within about half the cell's width, so routes on which they part are left out. Each activation energy counts from the lowest state in its own cell, so where the interface binds the mover it can have a higher one than the crystal and still carry more. An activation energy adds the cost of forming that defect from the lowest state of Si in the same cell, with the host's atoms taken from or given to the perfect crystal.", "known_errors": "In random cases without a gap, a second search, twice as hard and on another potential, changed the easiest direction's value by 0.03 eV on average (2% of the mean value), and by over 0.1 eV in 4 of 32, and the other direction's by 0.02 eV on average (1% of the mean value), and by over 0.1 eV in 3 of 32. In tests, mostly of metals' grain boundaries, a new search in a cell of about twice the area changed the easiest direction's value by 0.15 eV on average (8% of the mean value), and by over 0.1 eV in 7 of 12, and the other direction's by 0.13 eV on average (6% of the mean value), and by over 0.1 eV in 3 of 11. One ordered boundary or interface at 0 K isn't a real one, which is more disordered and has many routes.", "lab_check": "This sort missed its lab check, of activation energies along wires' interfaces. Differences between liners or caps were off by 0.39 eV, or 128% of their measured size. Real liners and caps are often amorphous, and ours are crystals.", "clean_interface": {"method": "r²SCAN", "surface_cells_of_wire_and_partner": [16, 13], "angle_between_their_shortest_lattice_vectors_deg": 13.9, "wire_strain_percent": 0, "partner_principal_strains_percent": [1.5, 1.5], "wire_thickness_A": 13.3, "partner_thickness_A": 10.9, "wire_atoms_in_a_full_layer": 16, "wire_atoms_added_at_the_interface": 0, "wires_outer_layers": [{"atoms": 16, "spacing_from_the_partners_first_layer_A": 2.23}], "pairs_across_the_interface": {"Rh-N": {"shortest_A": 3.6}, "Rh-Ta": {"shortest_A": 2.46, "within_3.74_A": {"pairs_per_nm2": 54.0, "mean_A": 2.97}}}, "work_of_separation_J_m2": 5.8, "work_of_parting_one_layer_within_the_wire_J_m2": 3.48, "found_by": "learned potentials' searches over translations and the number of the wire's atoms, with the lowest forms relaxed in r²SCAN. The orientation and termination were chosen, and the interface was kept sharp."}, "doubts": ["Some of these results are doubtful; see the notes after them."], "in_the_perfect_crystal": [{"defect": "Si on a site", "searched": {"PET-MAD": {"starts": 5, "forms": 1}, "r²SCAN": {"forms": 1}}, "forms": [{"form": "A", "Si": {"neighbours_A": {"Rh": [2.66, 2.66, 2.66, 2.66, 2.66, 2.66, 2.66, 2.66, 2.66, 2.66, 2.66, 2.66]}, "next_atom_beyond_those_A": 3.8, "Voronoi_volume_A3": 13.3, "from_the_nearest_Rh_site_A": 0.0, "Bader_charge_e": 0.66}, "over_the_lowest_form_eV": {"r²SCAN": 0.0}}], "lowest_form_over_the_lowest_state_of_Si_here_eV": {"r²SCAN": 0.0, "PBEsol": 0.0, "RPBE": 0.0}}, {"defect": "Si in place of Rh, with one Rh vacancy", "searched": {"PET-MAD": {"starts": 20, "forms": 5, "paths": 9}, "r²SCAN": {"forms": 1, "paths": 2}}, "forms": [{"form": "A", "Si": {"neighbours_A": {"Rh": [2.6, 2.6, 2.6, 2.6, 2.66, 2.66, 2.68, 2.68, 2.68, 2.68, 2.69]}, "next_atom_beyond_those_A": 3.75, "Voronoi_volume_A3": 14.1, "from_the_nearest_Rh_site_A": 0.04, "Bader_charge_e": 0.65}, "emptiest_Rh_site_before_it_was_emptied": {"neighbours_A": {"Rh": [2.69, 2.69, 2.69, 2.69, 2.69, 2.69, 2.69, 2.69, 2.69, 2.69, 2.69, 2.69]}, "next_atom_beyond_those_A": 3.8, "Voronoi_volume_A3": 13.7}, "nearest_atom_to_that_site_now_A": 2.61, "Si_to_that_A": 2.65, "over_the_lowest_form_eV": {"r²SCAN": 0.0}}], "lowest_form_over_the_lowest_state_of_Si_here_eV": {"r²SCAN": 1.71, "PBEsol": 1.93, "RPBE": 1.59}, "main_hops": [{"hop": 1, "between_forms": ["A", "A"], "atoms_that_move_A": [["Si", 2.61]], "Si_at_the_top": {"neighbours_A": {"Rh": [2.32, 2.32, 2.32, 2.32]}, "next_atom_beyond_those_A": 2.95, "Voronoi_volume_A3": 16.3, "Bader_charge_e": 1.23}, "top_over_its_two_ends_eV": {"r²SCAN": [0.42, 0.42]}, "top_over_the_lowest_form_eV": {"r²SCAN": 0.42}}, {"hop": 2, "between_forms": ["A", "A"], "atoms_that_move_A": [["Rh", 2.55]], "Rh_at_the_top": {"neighbours_A": {"Si": [2.28], "Rh": [2.44, 2.51, 2.71, 2.71, 2.72]}, "next_atom_beyond_those_A": 3.19, "Voronoi_volume_A3": 17.2, "Bader_charge_e": -0.29}, "top_over_its_two_ends_eV": {"r²SCAN": [1.15, 1.15]}, "top_over_the_lowest_form_eV": {"r²SCAN": 1.15}}], "lowest_route_in_any_direction": {"hops_in_a_repeat": 4, "repeat_A": 2.69, "highest_hop": 2, "migration_barrier_eV": {"r²SCAN": 1.15, "PBEsol": 1.31, "RPBE": 1.03}}}, {"defect": "Si as an interstitial, or on a site beside an interstitial Rh atom", "not_calculated": "The learned potential put this defect's forms, and any routes that it found, over 1 eV above another's."}], "at_the_interface": [{"defect": "Si on a site", "searched": {"PET-MAD": {"starts": 28, "forms": 12}, "r²SCAN": {"forms": 11}}, "forms": [{"form": "A", "Si": {"height_A": -3.44, "neighbours_A": {"Rh": [2.55, 2.56, 2.6, 2.61, 2.63, 2.65, 2.65, 2.68, 2.7, 2.73, 2.82, 2.96]}, "next_atom_beyond_those_A": 3.68, "Voronoi_volume_A3": 13.4, "from_the_nearest_Rh_site_A": 0.09, "Bader_charge_e": 0.62}, "over_the_lowest_form_eV": {"r²SCAN": 0.0}}, {"form": "B", "Si": {"height_A": -3.51, "neighbours_A": {"Rh": [2.51, 2.59, 2.61, 2.61, 2.62, 2.64, 2.67, 2.69, 2.71, 2.72, 2.77, 2.82]}, "next_atom_beyond_those_A": 3.68, "Voronoi_volume_A3": 13.3, "from_the_nearest_Rh_site_A": 0.07, "Bader_charge_e": 0.62}, "over_the_lowest_form_eV": {"r²SCAN": 0.04}}, {"form": "C", "Si": {"height_A": -3.41, "neighbours_A": {"Rh": [2.63, 2.63, 2.63, 2.64, 2.64, 2.64, 2.65, 2.65, 2.66, 2.77, 2.77, 2.77]}, "next_atom_beyond_those_A": 3.78, "Voronoi_volume_A3": 13.5, "from_the_nearest_Rh_site_A": 0.04, "Bader_charge_e": 0.6}, "over_the_lowest_form_eV": {"r²SCAN": 0.07}}], "lowest_form_over_the_lowest_state_of_Si_here_eV": {"r²SCAN": 0.0, "PBEsol": 0.0, "RPBE": 0.0}}, {"defect": "Si in place of Rh, with one Rh vacancy", "searched": {"PET-MAD": {"starts": 292, "forms": 285, "paths": 567}, "r²SCAN": {"forms": 29, "paths": 19, "further_tops_looked_at": 38}}, "forms": [{"form": "A", "Si": {"height_A": -1.6, "neighbours_A": {"Rh": [2.35, 2.42, 2.46, 2.47, 2.48, 2.49, 2.53, 2.75], "Ta": [2.66]}, "next_atom_beyond_those_A": 3.5, "Voronoi_volume_A3": 12.7, "from_the_nearest_Rh_site_A": 0.37, "Bader_charge_e": 0.68}, "emptiest_Rh_site_before_it_was_emptied": {"height_A": -1.13, "neighbours_A": {"Ta": [2.48, 3.06, 3.14], "Rh": [2.61, 2.62, 2.69, 2.7, 2.71, 2.75, 2.76, 2.77, 2.8]}, "next_atom_beyond_those_A": 3.75, "Voronoi_volume_A3": 14.5}, "nearest_atom_to_that_site_now_A": 1.73, "Si_to_that_A": 2.6, "host_atoms_well_off_their_sites": 1, "over_the_lowest_form_eV": {"r²SCAN": 0.0}}, {"form": "B", "Si": {"height_A": -1.59, "neighbours_A": {"Rh": [2.29, 2.34, 2.45, 2.48, 2.49, 2.55, 2.56, 2.61], "Ta": [2.66]}, "next_atom_beyond_those_A": 3.47, "Voronoi_volume_A3": 12.3, "from_the_nearest_Rh_site_A": 0.44, "Bader_charge_e": 0.79}, "emptiest_Rh_site_before_it_was_emptied": {"height_A": -1.27, "neighbours_A": {"Ta": [2.46], "Rh": [2.62, 2.63, 2.64, 2.66, 2.66, 2.68, 2.7, 2.71, 2.72]}, "next_atom_beyond_those_A": 3.44, "Voronoi_volume_A3": 14.2}, "nearest_atom_to_that_site_now_A": 1.75, "Si_to_that_A": 2.85, "host_atoms_well_off_their_sites": 1, "over_the_lowest_form_eV": {"r²SCAN": 0.09}}, {"form": "C", "Si": {"height_A": -1.39, "neighbours_A": {"Rh": [2.38, 2.41, 2.42, 2.46, 2.5, 2.52, 2.71, 2.74], "Ta": [2.74]}, "next_atom_beyond_those_A": 3.16, "Voronoi_volume_A3": 12.9, "from_the_nearest_Rh_site_A": 0.4, "Bader_charge_e": 0.68}, "emptiest_Rh_site_before_it_was_emptied": {"height_A": -1.13, "neighbours_A": {"Ta": [2.48, 3.06, 3.14], "Rh": [2.61, 2.62, 2.69, 2.7, 2.71, 2.75, 2.76, 2.77, 2.8]}, "next_atom_beyond_those_A": 3.75, "Voronoi_volume_A3": 14.5}, "nearest_atom_to_that_site_now_A": 1.78, "Si_to_that_A": 3.01, "host_atoms_well_off_their_sites": 1, "over_the_lowest_form_eV": {"r²SCAN": 0.62}}, {"form": "D", "Si": {"height_A": -1.34, "neighbours_A": {"Rh": [2.41, 2.43, 2.45, 2.48, 2.66, 2.66, 2.79, 2.81, 3.05], "Ta": [2.8, 3.0]}, "next_atom_beyond_those_A": 3.37, "Voronoi_volume_A3": 13.9, "from_the_nearest_Rh_site_A": 0.28, "Bader_charge_e": 0.55}, "emptiest_Rh_site_before_it_was_emptied": {"height_A": -1.13, "neighbours_A": {"Ta": [2.48, 3.06, 3.14], "Rh": [2.61, 2.62, 2.69, 2.7, 2.71, 2.75, 2.76, 2.77, 2.8]}, "next_atom_beyond_those_A": 3.75, "Voronoi_volume_A3": 14.5}, "nearest_atom_to_that_site_now_A": 1.79, "Si_to_that_A": 4.43, "host_atoms_well_off_their_sites": 1, "over_the_lowest_form_eV": {"r²SCAN": 0.87}}, {"form": "E", "Si": {"height_A": -1.28, "neighbours_A": {"Rh": [2.39, 2.5, 2.55, 2.63, 2.64, 2.78, 2.83, 2.97], "Ta": [2.75, 2.91]}, "next_atom_beyond_those_A": 3.33, "Voronoi_volume_A3": 15.8, "from_the_nearest_Rh_site_A": 0.24, "Bader_charge_e": 0.38}, "emptiest_Rh_site_before_it_was_emptied": {"height_A": -1.08, "neighbours_A": {"Rh": [2.58, 2.66, 2.66, 2.69, 2.75, 2.75, 2.76, 2.79, 2.88], "Ta": [2.67, 2.69, 3.06]}, "next_atom_beyond_those_A": 3.8, "Voronoi_volume_A3": 14.4}, "nearest_atom_to_that_site_now_A": 2.46, "Si_to_that_A": 2.49, "over_the_lowest_form_eV": {"r²SCAN": 1.31}}, {"form": "F", "Si": {"height_A": -1.33, "neighbours_A": {"Rh": [2.39, 2.45, 2.45, 2.45, 2.7, 2.72, 2.73, 2.88, 2.92], "Ta": [2.81, 2.9]}, "next_atom_beyond_those_A": 3.49, "Voronoi_volume_A3": 13.7, "from_the_nearest_Rh_site_A": 0.39, "Bader_charge_e": 0.6}, "emptiest_Rh_site_before_it_was_emptied": {"height_A": -1.06, "neighbours_A": {"Ta": [2.55, 2.78, 3.14], "Rh": [2.61, 2.63, 2.63, 2.68, 2.72, 2.73, 2.76, 2.86, 2.88]}, "next_atom_beyond_those_A": 3.64, "Voronoi_volume_A3": 14.4}, "nearest_atom_to_that_site_now_A": 2.16, "Si_to_that_A": 4.27, "over_the_lowest_form_eV": {"r²SCAN": 1.44}}], "main_hops": [{"hop": 1, "between_forms": ["one that isn't listed", "F"], "atoms_that_move_A": [["Rh", 2.04], ["Rh", 1.94]], "Rh_at_the_top": {"height_A": -0.94, "neighbours_A": {"Ta": [2.49, 2.63], "Rh": [2.54, 2.69, 2.81, 2.84, 2.92, 2.95]}, "next_atom_beyond_those_A": 3.25, "Voronoi_volume_A3": 16.9, "Bader_charge_e": -0.47}, "top_over_the_lowest_form_eV": {"r²SCAN": 1.88}}, {"hop": 2, "between_forms": ["F", "D"], "atoms_that_move_A": [["Si", 2.52], ["Rh", 2.15], ["Rh", 2.13]], "Si_at_the_top": {"height_A": -1.41, "neighbours_A": {"Rh": [2.34, 2.36, 2.41, 2.44, 2.45, 2.58, 2.63]}, "next_atom_beyond_those_A": 2.94, "Voronoi_volume_A3": 13.2, "Bader_charge_e": 0.91}, "top_over_its_two_ends_eV": {"r²SCAN": [0.44, 1.01]}, "top_over_the_lowest_form_eV": {"r²SCAN": 1.88}}, {"hop": 3, "between_forms": ["E", "C"], "atoms_that_move_A": [["Rh", 2.8], ["Rh", 1.11]], "Rh_at_the_top": {"height_A": -1.06, "neighbours_A": {"Rh": [2.44, 2.57, 2.74, 2.83, 2.96], "Ta": [2.46, 2.91], "Si": [2.46]}, "next_atom_beyond_those_A": 3.25, "Voronoi_volume_A3": 16.6, "Bader_charge_e": -0.5}, "top_over_its_two_ends_eV": {"r²SCAN": [0.62, 1.31]}, "top_over_the_lowest_form_eV": {"r²SCAN": 1.93}}], "lowest_route_along_[-101]": {"hops_in_a_repeat": 17, "repeat_A": {"[-101]": 5.38, "[1-21]": 9.31}, "highest_hop": 3, "migration_barrier_eV": {"r²SCAN": 1.93, "PBEsol": 2.07, "RPBE": 1.82}}, "lowest_route_along_[1-21]": {"hops_in_a_repeat": 17, "repeat_A": {"[-101]": 5.38, "[1-21]": 9.31}, "highest_hop": 3, "migration_barrier_eV": {"r²SCAN": 1.93, "PBEsol": 2.07, "RPBE": 1.82}}}, {"defect": "Si as an interstitial, or on a site beside an interstitial Rh atom", "not_calculated": "The learned potential put this defect's forms, and any routes that it found, over 1 eV above another's."}], "result": {"in the perfect crystal": {"carried_in_r²SCAN_by": "Si in place of Rh, with one Rh vacancy", "activation_energy_eV": {"r²SCAN": 2.85, "PBEsol": 3.24, "RPBE": 2.62}}, "along [-101]": {"carried_in_r²SCAN_by": "Si in place of Rh, with one Rh vacancy", "activation_energy_eV": {"r²SCAN": 3.03, "PBEsol": 3.37, "RPBE": 2.85}}, "along [1-21]": {"carried_in_r²SCAN_by": "Si in place of Rh, with one Rh vacancy", "activation_energy_eV": {"r²SCAN": 3.03, "PBEsol": 3.37, "RPBE": 2.85}}, "segregation_energy_eV_negative_if_bound": {"r²SCAN": 0.0, "PBEsol": -0.03, "RPBE": -0.02}, "easiest_top_over_the_lowest_state_in_the_perfect_crystal_eV": {"r²SCAN": 3.03, "PBEsol": 3.35, "RPBE": 2.82}, "easiest_direction_less_the_perfect_crystal_eV": {"r²SCAN": 0.17, "PBEsol": 0.13, "RPBE": 0.23}, "agreement": "The methods agree on the sign. In r²SCAN, PBEsol and RPBE the activation energy is higher along the interface. They span 0.10 eV, or 43% of the largest.", "with_the_segregation_energy_counted": {"about": "That difference plus the segregation energy is the change in the activation energy of the flux of Si, while it's dilute and in equilibrium with the perfect crystal. A strongly bound one soon fills its sites, and then gains less.", "easiest_direction_less_the_perfect_crystal_eV": {"r²SCAN": 0.17, "PBEsol": 0.1, "RPBE": 0.2}, "agreement": "The methods agree on the sign. In r²SCAN, PBEsol and RPBE that flux has a higher activation energy along the interface. They span 0.10 eV, or 50% of the largest."}, "log10_rates": {"about": "The common logarithm of (kT/h) exp(−E/kT), per second, with that activation energy as E. The prefactor is assumed, and entropies and correlation are left out, so it may be off by a few powers of ten.", "at_100_C": {"easiest direction": {"r²SCAN": -28.0, "PBEsol": -32.6, "RPBE": -25.6, "spread": 7.0}, "perfect crystal": {"r²SCAN": -25.6, "PBEsol": -30.9, "RPBE": -22.5, "spread": 8.4}}, "at_400_C": {"easiest direction": {"r²SCAN": -9.5, "PBEsol": -12.1, "RPBE": -8.2, "spread": 3.9}, "perfect crystal": {"r²SCAN": -8.2, "PBEsol": -11.1, "RPBE": -6.5, "spread": 4.6}}}}, "structures": {"of": "Si in place of Rh, with one Rh vacancy, at the interface, relaxed in r²SCAN", "cell_A": [[10.7495, 0.0, 0.0], [-5.3747, 9.3093, 0.0], [-5.3747, 3.1031, 24.1894]], "interface_at_z_A": 12.09, "symbols": "N N N N N N N N N N N N N Ta Ta Ta Ta Ta Ta Ta Ta Ta Ta Ta Ta Ta Rh Rh Rh Rh Rh Rh Rh Rh Rh Rh Rh Rh Rh Rh Rh Rh Ta Ta Ta Ta Ta Ta Ta Ta Ta Ta Ta Ta Ta N N N N N N N N N N N N N Ta Ta Ta Ta Ta Ta Ta Ta Ta Ta Ta Ta Ta N N N N N N N N N N N N N Ta Ta Ta Ta Ta Ta Ta Ta Ta Ta Ta Ta Ta Rh Rh Rh Rh Rh Rh Rh Rh Rh Rh Rh Rh Rh Rh Rh Rh Rh Rh Rh Rh Rh Rh Rh Rh Rh Rh Rh Rh Rh Rh Rh Rh Rh Rh Rh Rh Rh Rh Rh Rh Rh Rh Rh Rh Rh Rh Rh Rh Rh Rh Rh Rh Rh Rh Rh Rh Rh Rh Rh Rh Rh Rh Rh Rh Rh Rh Rh Rh Rh Rh Rh Rh Rh Rh Rh Rh Rh Rh Si", "lowest_form_A": [[-4.19, 4.28, 20.4], [-6.25, 6.43, 20.37], [3.67, 3.55, 20.37], [2.47, 8.57, 20.37], [1.62, 5.72, 20.35], [0.8, 2.88, 20.37], [0.4, 10.71, 20.4], [-0.43, 7.85, 20.37], [-1.28, 5.03, 20.37], [-7.46, 11.48, 20.4], [-2.5, 10.01, 20.39], [-3.35, 7.15, 20.39], [-5.4, 9.31, 20.39], [-2.53, 3.9, 21.87], [-4.65, 5.93, 21.86], [5.28, 3.03, 21.87], [-6.62, 8.07, 21.86], [3.23, 5.2, 21.83], [-2.97, 11.68, 21.86], [-8.63, 10.22, 21.87], [1.27, 7.37, 21.83], [0.37, 4.59, 21.83], [-5.81, 11.04, 21.86], [-0.8, 9.49, 21.86], [-1.66, 6.72, 21.86], [-3.75, 8.82, 21.84], [0.38, 0.38, 0.05], [-6.38, 5.85, 24.04], [-7.96, 8.1, 24.03], [-3.88, 7.31, 0.05], [3.0, 0.16, 0.05], [-3.61, 5.72, 24.09], [-5.05, 8.05, 24.04], [-6.5, 10.25, 24.09], [0.36, 3.27, 24.04], [-1.03, 5.54, 24.03], [-2.44, 8.08, 24.04], [-3.77, 10.33, 24.04], [3.1, 3.51, 24.03], [1.62, 5.72, 23.97], [0.14, 8.04, 24.04], [-1.14, 10.49, 24.09], [-2.58, 3.86, 13.13], [-4.65, 5.94, 13.21], [5.22, 3.07, 13.22], [-6.64, 8.06, 13.23], [3.23, 5.2, 13.25], [2.37, 2.37, 13.21], [2.03, 10.27, 13.12], [1.26, 7.38, 13.24], [0.35, 4.58, 13.23], [-0.46, 1.67, 13.12], [-0.88, 9.47, 13.23], [-1.7, 6.69, 13.19], [-3.78, 8.81, 13.21], [-4.22, 4.27, 14.66], [4.48, 6.42, 14.71], [3.64, 3.55, 14.72], [2.45, 8.58, 14.67], [1.6, 5.71, 14.72], [0.75, 2.85, 14.67], [0.35, 10.72, 14.66], [-0.45, 7.84, 14.69], [-1.31, 5.0, 14.67], [-2.12, 2.14, 14.6], [-2.53, 10.0, 14.68], [-3.37, 7.14, 14.66], [-5.42, 9.29, 14.67], [-2.54, 3.8, 16.06], [-4.6, 5.95, 16.09], [5.32, 3.08, 16.09], [-6.66, 8.11, 16.1], [3.25, 5.23, 16.11], [2.42, 2.37, 16.1], [2.02, 10.25, 16.06], [1.19, 7.39, 16.1], [0.35, 4.52, 16.09], [-5.84, 10.97, 16.06], [-0.87, 9.53, 16.1], [-1.71, 6.66, 16.09], [-3.77, 8.82, 16.09], [-4.18, 4.28, 17.53], [-6.24, 6.43, 17.54], [3.68, 3.56, 17.54], [2.44, 8.59, 17.52], [1.6, 5.72, 17.53], [0.78, 2.85, 17.52], [0.38, 10.72, 17.53], [-0.46, 7.86, 17.53], [-1.3, 5.0, 17.52], [-7.49, 11.45, 17.51], [-2.52, 10.01, 17.53], [-3.36, 7.14, 17.53], [-5.42, 9.3, 17.53], [-2.53, 3.81, 18.97], [-4.59, 5.95, 18.97], [5.34, 3.08, 18.98], [-6.65, 8.11, 18.97], [3.27, 5.23, 18.96], [-2.93, 11.68, 18.97], [-8.71, 10.26, 18.97], [1.21, 7.39, 18.96], [0.37, 4.53, 18.96], [-5.83, 10.98, 18.96], [-0.86, 9.53, 18.97], [-1.7, 6.67, 18.97], [-3.76, 8.82, 18.97], [-3.72, 8.83, 2.25], [0.32, 1.9, 2.18], [-1.07, 4.2, 2.14], [-2.44, 6.49, 2.18], [-0.99, 8.8, 2.18], [3.03, 1.81, 2.18], [1.67, 4.17, 2.13], [0.3, 6.49, 2.13], [1.69, 8.85, 2.14], [5.71, 1.83, 2.14], [4.33, 4.14, 2.14], [2.99, 6.51, 2.13], [4.36, 8.88, 2.17], [8.38, 1.89, 2.13], [6.99, 4.16, 2.14], [5.63, 6.48, 2.19], [-2.36, 8.05, 4.39], [1.67, 1.08, 4.39], [0.33, 3.42, 4.34], [-1.02, 5.73, 4.35], [0.34, 8.04, 4.34], [4.37, 1.06, 4.35], [3.0, 3.4, 4.36], [1.67, 5.72, 4.34], [3.02, 8.05, 4.34], [7.06, 1.07, 4.32], [5.69, 3.4, 4.34], [4.34, 5.73, 4.37], [-5.06, 8.06, 4.39], [-1.01, 1.09, 4.35], [-2.36, 3.42, 4.32], [-3.72, 5.73, 4.36], [-0.98, 7.29, 6.56], [-2.35, 9.63, 6.56], [1.68, 2.64, 6.58], [0.35, 4.95, 6.58], [1.68, 7.25, 6.53], [0.34, 9.62, 6.51], [4.36, 2.66, 6.52], [3.04, 4.96, 6.59], [4.36, 7.28, 6.58], [3.02, 9.6, 6.51], [7.06, 2.64, 6.49], [5.72, 4.96, 6.55], [-3.69, 7.29, 6.56], [-5.05, 9.62, 6.56], [-0.99, 2.64, 6.51], [-2.32, 4.96, 6.54], [0.33, 6.48, 8.79], [-1.02, 8.87, 8.74], [3.06, 1.88, 8.77], [1.73, 4.18, 8.79], [3.04, 6.54, 8.79], [1.65, 8.8, 8.68], [5.73, 1.91, 8.67], [4.44, 4.23, 8.78], [-4.99, 6.55, 8.78], [4.37, 8.86, 8.76], [8.4, 1.85, 8.62], [-3.64, 4.25, 8.69], [-2.31, 6.53, 8.73], [-3.7, 8.86, 8.74], [0.33, 1.83, 8.8], [-0.98, 4.11, 8.76], [1.72, 5.75, 11.12], [0.24, 8.01, 11.01], [-0.82, 10.53, 11.02], [3.32, 3.53, 11.1], [4.41, 5.91, 11.05], [2.9, 8.24, 11.05], [6.24, 3.3, 10.99], [-3.56, 5.77, 10.98], [-5.04, 8.15, 11.03], [-1.89, 2.51, 11.11], [-0.96, 5.45, 11.04], [-2.33, 8.11, 11.01], [-3.61, 10.38, 11.0], [0.64, 3.32, 11.05], [1.65, 10.3, 10.49]], "top_of_the_easiest_route_A": [[-4.19, 4.28, 20.4], [-6.25, 6.43, 20.37], [3.67, 3.55, 20.37], [2.47, 8.57, 20.37], [1.62, 5.72, 20.35], [0.8, 2.88, 20.37], [0.4, 10.71, 20.4], [-0.43, 7.85, 20.37], [-1.28, 5.03, 20.37], [-7.46, 11.48, 20.4], [-2.5, 10.01, 20.39], [-3.35, 7.15, 20.39], [-5.4, 9.31, 20.39], [-2.53, 3.9, 21.87], [-4.65, 5.93, 21.86], [5.28, 3.03, 21.87], [-6.62, 8.07, 21.86], [3.23, 5.2, 21.83], [-2.97, 11.68, 21.86], [-8.63, 10.22, 21.87], [1.27, 7.37, 21.83], [0.37, 4.59, 21.83], [-5.81, 11.04, 21.86], [-0.8, 9.49, 21.86], [-1.66, 6.72, 21.86], [-3.75, 8.82, 21.84], [0.38, 0.38, 0.05], [-6.38, 5.85, 24.04], [-7.96, 8.1, 24.03], [-3.88, 7.31, 0.05], [3.0, 0.16, 0.05], [-3.61, 5.72, 24.09], [-5.05, 8.05, 24.04], [-6.5, 10.25, 24.09], [0.36, 3.27, 24.04], [-1.03, 5.54, 24.03], [-2.44, 8.08, 24.04], [-3.77, 10.33, 24.04], [3.1, 3.51, 24.03], [1.62, 5.72, 23.97], [0.14, 8.04, 24.04], [-1.14, 10.49, 24.09], [-2.54, 3.9, 13.19], [-4.62, 5.94, 13.18], [5.28, 3.05, 13.19], [-6.6, 8.12, 13.2], [3.26, 5.2, 13.25], [2.4, 2.34, 13.18], [2.12, 10.27, 13.2], [1.3, 7.38, 13.24], [0.42, 4.54, 13.23], [-0.45, 1.74, 13.24], [-0.8, 9.5, 13.2], [-1.63, 6.7, 13.17], [-3.74, 8.85, 13.17], [-4.18, 4.28, 14.66], [4.51, 6.43, 14.69], [3.66, 3.54, 14.68], [2.48, 8.58, 14.69], [1.63, 5.71, 14.71], [0.8, 2.85, 14.71], [0.4, 10.72, 14.66], [-0.42, 7.85, 14.68], [-1.27, 5.01, 14.66], [-2.1, 2.17, 14.7], [-2.49, 9.99, 14.66], [-3.34, 7.16, 14.63], [-5.4, 9.32, 14.68], [-2.52, 3.82, 16.09], [-4.58, 5.96, 16.08], [5.34, 3.08, 16.08], [-6.64, 8.11, 16.09], [3.28, 5.23, 16.1], [2.45, 2.36, 16.09], [2.04, 10.26, 16.09], [1.22, 7.39, 16.1], [0.38, 4.52, 16.1], [-5.82, 10.98, 16.1], [-0.85, 9.53, 16.09], [-1.68, 6.67, 16.07], [-3.75, 8.82, 16.08], [-4.17, 4.28, 17.53], [-6.23, 6.43, 17.53], [3.69, 3.56, 17.53], [2.46, 8.59, 17.53], [1.62, 5.72, 17.53], [0.8, 2.85, 17.53], [0.39, 10.73, 17.53], [-0.44, 7.86, 17.52], [-1.28, 5.01, 17.52], [-7.47, 11.46, 17.54], [-2.5, 10.01, 17.53], [-3.34, 7.15, 17.52], [-5.4, 9.3, 17.53], [-2.52, 3.81, 18.98], [-4.58, 5.95, 18.97], [5.34, 3.08, 18.98], [-6.64, 8.11, 18.97], [3.28, 5.23, 18.96], [-2.92, 11.68, 18.97], [-8.7, 10.26, 18.98], [1.22, 7.39, 18.96], [0.38, 4.53, 18.96], [-5.82, 10.98, 18.97], [-0.85, 9.53, 18.97], [-1.69, 6.67, 18.96], [-3.75, 8.82, 18.97], [-3.75, 8.82, 2.25], [0.28, 1.9, 2.18], [-1.1, 4.2, 2.14], [-2.47, 6.49, 2.17], [-1.02, 8.79, 2.18], [3.0, 1.8, 2.17], [1.63, 4.17, 2.13], [0.27, 6.48, 2.13], [1.66, 8.84, 2.14], [5.68, 1.82, 2.14], [4.31, 4.13, 2.14], [2.96, 6.51, 2.13], [4.33, 8.88, 2.17], [8.35, 1.88, 2.14], [6.96, 4.16, 2.14], [5.6, 6.48, 2.19], [-2.4, 8.04, 4.38], [1.63, 1.08, 4.38], [0.28, 3.42, 4.34], [-1.06, 5.73, 4.34], [0.3, 8.03, 4.34], [4.32, 1.04, 4.36], [2.96, 3.39, 4.34], [1.62, 5.72, 4.34], [2.97, 8.04, 4.36], [7.01, 1.06, 4.34], [5.64, 3.38, 4.34], [4.29, 5.72, 4.35], [-5.11, 8.05, 4.38], [-1.06, 1.08, 4.35], [-2.42, 3.41, 4.33], [-3.77, 5.72, 4.36], [-1.05, 7.28, 6.56], [-2.42, 9.62, 6.56], [1.6, 2.65, 6.54], [0.28, 4.95, 6.56], [1.62, 7.26, 6.56], [0.27, 9.6, 6.53], [4.28, 2.63, 6.52], [2.97, 4.96, 6.55], [4.31, 7.28, 6.57], [2.97, 9.59, 6.55], [7.0, 2.62, 6.5], [5.65, 4.94, 6.52], [-3.75, 7.29, 6.55], [-5.11, 9.61, 6.54], [-1.08, 2.62, 6.52], [-2.4, 4.96, 6.51], [0.26, 6.49, 8.78], [-1.12, 8.87, 8.77], [2.91, 1.87, 8.74], [1.61, 4.19, 8.79], [2.98, 6.52, 8.78], [1.58, 8.8, 8.72], [5.6, 1.88, 8.68], [4.33, 4.19, 8.73], [-5.07, 6.48, 8.7], [4.32, 8.85, 8.81], [8.27, 1.8, 8.71], [-3.72, 4.19, 8.66], [-2.4, 6.53, 8.74], [-3.79, 8.85, 8.79], [0.24, 1.88, 8.69], [-1.11, 4.15, 8.72], [-0.83, 5.31, 11.08], [0.16, 7.95, 11.03], [-1.15, 10.5, 10.95], [4.39, 5.69, 11.0], [2.92, 8.15, 11.04], [1.44, 10.31, 10.84], [-4.91, 3.41, 10.84], [-4.95, 7.71, 11.03], [-5.24, 10.13, 11.04], [-1.84, 2.71, 11.09], [-3.4, 5.53, 10.99], [-2.4, 8.14, 11.06], [-2.34, 12.8, 11.03], [1.74, 5.79, 11.12], [0.6, 3.23, 10.79]]}, "notes_on_the_results": {"doubts": ["For Si in place of Rh, with one Rh vacancy, at the interface: in this narrow cell it can travel through its periodic image, by a closed row of displaced atoms or by leaving a part of itself behind, which is no lone defect's route. Such forms, and the hops whose proposed paths do so, were set aside, though one such form lies 0.09 eV lower in r²SCAN, at the relaxations' settings. "]}, "run_times": ["search for forms and paths on the learned potential PET-MAD, 29 runs (107 to 187 atoms): 2 to 4,196 s each on 8 vCPUs (AMD EPYC, Intel Xeon).", "search for forms and paths on the learned potential PET-MAD, 3 runs (186 to 188 atoms): 3,495 to 5,300 s each on 16 vCPUs (AMD EPYC, Intel Xeon).", "force constants on the learned potential PET-MAD, from which DFT's optimiser starts, 27 runs (186 to 187 atoms): 56 to 405 s each on 8 vCPUs (AMD EPYC, Intel Xeon).", "r²SCAN relaxations of forms, paths and saddles in the DFT code, 33 runs (186 to 187 atoms): 24 to 354 s each on one H100.", "r²SCAN single point, with a search for lower electronic states, in the DFT code, 17 runs (107 to 187 atoms): 37 to 117 s each on one H100.", "PBEsol stresses of the perfect crystal, for its lattice, in the DFT code (1 atoms): 6 s on 16 vCPUs (AMD EPYC).", "PBEsol single point, with a search for lower electronic states, in the DFT code, 8 runs (107 to 187 atoms): 21 to 58 s each on one H100.", "RPBE stresses of the perfect crystal, for its lattice, in the DFT code (1 atoms): 5 s on 16 vCPUs (AMD EPYC).", "RPBE single point, with a search for lower electronic states, in the DFT code, 8 runs (107 to 187 atoms): 23 to 66 s each on one H100.", "r²SCAN single point, with a search for lower electronic states, in the DFT code (187 atoms): 94 s on one H200.", "PBEsol single point, with a search for lower electronic states, in the DFT code, 2 runs (108 to 187 atoms): 21 to 45 s each on one H200.", "RPBE single point, with a search for lower electronic states, in the DFT code, 2 runs (108 to 187 atoms): 22 to 50 s each on one H200.", "r²SCAN relaxations of forms, paths and saddles in the DFT code, 4 runs (107 to 108 atoms): 342 to 453 s each on 8 vCPUs (AMD EPYC, Intel Xeon)."]}